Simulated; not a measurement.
{"formula": "BaVS3", "space_group": "Pnma", "property": "effective masses", "method": {"name": "r²SCAN without spin–orbit coupling or phonons, as the bare bands' conductivity masses, averaged over each edge's carriers at 300 K", "program": "The DFT code and BoltzTraP2 26.3.1", "known_error": "We have no test on magnets or on bands as narrow as its holes', whose masses depend strongly on the functional, and whose real carriers often hop as small polarons."}, "notes": ["A carrier's mass is the harmonic mean over directions.", "The distance to the next band is the least at one k-point, among the states within 0.1 eV of the edge.", "A density-of-states mass is that of one band with both spins which would hold as many carriers.", "The moments are held in their order, which a real crystal may have lost at 300 K. Another order, even of nearly the same energy, can halve or double a heavy mass.", "Coordinates of k are in the reciprocal axes of the conventional cell.", "The remaining notes are on the crystal's structure and ground state.", "r²SCAN can choose the wrong magnetic order, or give one to a crystal that really has none."], "caution": "Some of these results are doubtful; see the notes after them.", "structure": {"cell": {"a": 5.89, "b": 6.78, "c": 11.882}, "sites": [["Ba", "4c", 0.2952, 0.25, 0.085], ["V", "4c", -0.0089, 0.25, 0.7953], ["S", "4c", 0.3145, 0.25, 0.5475], ["S", "8d", 0.2088, 0.5202, 0.3111]], "relaxed_in": "r²SCAN", "starting_structure": "a calculated one from the Open Quantum Materials Database"}, "values": {"electron_mass_mₑ": 2.5, "electron_masses_by_direction_mₑ": {"along c": 1.8, "along a": 2.5, "along b": 3.6}, "electron_density_of_states_mass_mₑ": 2.5, "effective_density_of_conduction_states_at_300_K_per_cm3": 9.7e+19, "conduction_bottom_at": "near k = (0.43, 0, 0)", "distance_to_the_next_conduction_band_of_its_spin_eV": 0.0, "distance_to_the_conduction_bottom_of_the_other_spin_eV": 0.34, "hole_mass_mₑ": 4.4, "hole_masses_by_direction_mₑ": {"along a": 2.5, "along b": 4.4, "along c": 22}, "hole_density_of_states_mass_mₑ": 7.5, "effective_density_of_valence_states_at_300_K_per_cm3": 5.2e+20, "valence_top_at": "near k = (0.29, 0.39, 0)", "distance_to_the_next_valence_band_of_its_spin_eV": 0.0, "distance_to_the_valence_top_of_the_other_spin_eV": 0.53}, "ground_state": {"method": "r²SCAN", "program": "dft", "energy_above_hull_meV_per_atom": 9, "magnetic_order": "ferromagnetic", "kind_of_order_is_decided_in_this_method": false}, "notes_on_the_results": {"notes": ["HSE06 puts the valence top near k = (0.43, 0, 0), so the holes' masses may differ from these.", "The gap of these bands, 0.78 eV, is well under HSE06's, 2.03, but HSE06 can overstate the gaps of such compounds, so either may be the nearer.", "The remaining notes are on the crystal's structure and ground state.", "The crystal's relaxation moved far from the starting structure.", "The magnetic order is undecided, since the lowest states are too close to rank with confidence.", "The gap depends on the order: in r²SCAN and on the same k-points, another state, with opposed spins and no net moment, has a gap that is 0.11 eV wider.", "Without a U, the gap in r²SCAN of a compound with moments on an open d shell can be several times too narrow."]}, "run_times": {"this_property": ["r²SCAN single point with band energies, 7 runs (20 atoms, 80 k-points, spin-polarised): from 13 s (bands at 2 k-points) to 1.9 min (bands at 320 k-points) on 16 vCPUs (Intel Xeon), summing to 8.6 min.", "BoltzTraP2, band interpolation and Boltzmann transport (20 atoms, 14 bands, 477 irreducible k-points): 11 s on 4 vCPUs (AMD EPYC).", "Together these used 2.3 vCPU-hours."]}}